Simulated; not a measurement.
{"formula": "PbTe2", "space_group": "Pa-3", "property": "dielectric response", "method": {"name": "r²SCAN perturbation theory for the field, and r²SCAN+rVV10 finite displacements for the vibrations, at 0 K", "program": "dft", "known_error": "In our tests of r²SCAN on salts of Pb or Bi, without spin–orbit coupling, the static permittivity was typically 17% from the measured one and up to 68% (12 crystals), and the electronic permittivity was typically 26% too low where it was over 10 (6 crystals)."}, "notes": ["The indices and the reflectance, at normal incidence, hold well below the gap and above the vibrations, and the polarisability is by Clausius and Mossotti's relation.", "Tensors have x along a and y in the plane of a and b, and a Born tensor is that of the atom at its site's listed position, with a row for each direction of the field.", "The listed frequencies are harmonic, at Γ and transverse, with each degenerate set given once. Stability away from Γ wasn't calculated.", "The remaining notes are on the crystal's structure and ground state.", "Without spin–orbit coupling, the gap in r²SCAN+rVV10 of a compound of Pb, Bi or Po can be far wider than the real one, as it is in PbTe and Bi₂Te₃.", "With spin–orbit coupling a gap in r²SCAN+rVV10 is usually too narrow, so it needn't be nearer the real one than the gap without."], "caution": "Some of these results are doubtful; see the notes after them.", "values": {"static_permittivity": 25.6, "electronic_permittivity": 13.8, "ionic_permittivity": 11.8, "refractive_index": 3.71, "principal_refractive_indices": [3.715, 3.715, 3.715], "birefringence": 0.0, "reflectance_below_the_gap": 0.332, "electronic_polarisability_Å3_per_formula_unit": 21.9, "static_permittivity_tensor": [[25.6, 0, 0], [0, 25.6, 0], [0, 0, 25.6]], "electronic_permittivity_tensor": [[13.8, 0, 0], [0, 13.8, 0], [0, 0, 13.8]], "born_charges_e": [{"site": "Pb", "mean": 3.93, "tensor": [[3.93, -0.29, -0.45], [-0.45, 3.93, -0.29], [-0.29, -0.45, 3.93]]}, {"site": "Te", "mean": -1.97, "tensor": [[-1.97, 0.86, 0.78], [0.78, -1.97, 0.86], [0.86, 0.78, -1.97]]}], "infrared_active_frequencies_cm-1": [24, 31, 60, 76, 81], "permittivity_that_each_adds": [0.36, 0.29, 1.04, 2.86, 7.23], "other_optical_frequencies_cm-1": [16, 31, 66, 75, 90, 92, 96, 180, 183], "highest_polar_longitudinal_frequency_cm-1": 106}, "structure": {"cell": {"a": 7.683}, "sites": [["Pb", "4a", 0, 0, 0], ["Te", "8c", 0.3964, 0.3964, 0.3964]], "relaxed_in": "r²SCAN+rVV10", "starting_structure": "a calculated one from the Alexandria database"}, "ground_state": {"method": "r²SCAN+rVV10", "program": "dft", "energy_above_hull_meV_per_atom": 69, "magnetic_order": "none"}, "notes_on_the_results": {"notes": ["The least direct gap is only 0.67 eV in r²SCAN+rVV10, whose gaps are usually too narrow, and spin–orbit coupling is left out, so the electronic permittivity and the figures that follow from it may be far off.", "Of the 11.8 that the ions add to the mean permittivity, 7.23 comes from the vibration at 81 cm⁻¹ (kinetic energy 65% Pb and 35% Te), 2.86 from that at 76 cm⁻¹ (63% Pb and 37% Te) and 1.04 from that at 60 cm⁻¹ (64% Pb and 36% Te). The lowest vibration that adds 0.1 or more is at 24 cm⁻¹ (53% Te and 47% Pb), and adds 0.36. The polar vibrations' mean frequency, weighted by what each adds and taken over inverse squares, is 65 cm⁻¹.", "The lowest optical vibration's kinetic energy is 59% Te and 41% Pb, and the highest one's 100% Te.", "The lowest frequency is too near zero to tell whether the crystal would distort, since for such a vibration a real one under 20 cm⁻¹ can't be told from an imaginary one.", "Spin–orbit coupling closes the gap in r²SCAN+rVV10, so these values, which leave it out, may be far off.", "The structure's symmetry forbids piezoelectricity.", "The remaining notes are on the crystal's structure and ground state.", "Another structure of this formula, one built by analogy with a form of PbSe₂, in space group I4/mcm, lies 19 meV per atom below the crystal.", "Spin–orbit coupling takes the ground state's density of states at the Fermi level from 0.00 to 0.04 per eV per atom."]}, "run_times": {"this_property": ["r²SCAN+rVV10 finite-difference Γ-point phonons with their ground state (12 atoms, 5×5×5 k-mesh): 1.8 min on 16 vCPUs (Intel Xeon).", "r²SCAN DFPT permittivity and Born charges with their ground state (12 atoms, 5×5×5 k-mesh, further k-points of its own for the field's response): 99 s on 16 vCPUs (AMD EPYC).", "Together these used 55 vCPU-minutes."]}}